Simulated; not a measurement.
{"formula": "ZnCo2Cl6", "space_group": "C2/c", "property": "electric field gradients and quadrupole couplings", "method": {"name": "r²SCAN+U+rVV10 (U = 2.3 eV on Co)", "program": "dft", "known_error": "In our tests on 74 crystals, none a known magnet or with a U, 83 quadrupole couplings lay typically 10% from the measured ones, but small ones can be far off, and in four salts with nearly degenerate d orbitals Fe's Mössbauer splittings were mostly 1.6 to 3 times too large."}, "notes": ["The gradients are for atoms at rest. Vzz is the tensor's principal value of largest size. A coupling is the size of eQVzz/h, for the isotope's tabulated quadrupole moment Q (Stone, IAEA, INDC(NDS)-0833, 2021). A site's number counts its element's sites in the structure's order.", "The gradients are those of the magnetic state, whose order, uneven filling of the orbitals or slight distortion can give a site a gradient or an asymmetry that the structure's symmetry forbids. Where it makes a site's atoms differ, the largest is given. An NQR line leaves out the hyperfine field of that order, which would split it.", "The remaining notes are on the crystal's structure and ground state.", "In our tests on five chlorides and bromides, the gap in r²SCAN with a U was up to 1.5 eV too narrow.", "r²SCAN+U+rVV10 can choose the wrong magnetic order, or give one to a crystal that really has none."], "caution": "Some of these results are doubtful; see the notes after them.", "values": {"sites": {"Zn": {"Vzz_1e21_V_per_m2": 2.01, "asymmetry": 0.41, "isotope": "67Zn", "quadrupole_coupling_size_MHz": 5.93, "highest_NQR_line_MHz": 1.72}, "Co": {"Vzz_1e21_V_per_m2": 4.21, "asymmetry": 0.18, "isotope": "59Co", "quadrupole_coupling_size_MHz": 42.7, "highest_NQR_line_MHz": 9.13}, "Cl1": {"Vzz_1e21_V_per_m2": -11.0, "asymmetry": 0.94, "Vzz_axis": "at 88° to its shortest bond (to Zn)", "isotope": "35Cl", "quadrupole_coupling_size_MHz": 21.7, "highest_NQR_line_MHz": 12.4}, "Cl2": {"Vzz_1e21_V_per_m2": 11.1, "asymmetry": 0.92, "Vzz_axis": "at 27° to its shortest bond (to Zn)", "isotope": "35Cl", "quadrupole_coupling_size_MHz": 21.9, "highest_NQR_line_MHz": 12.4}, "Cl3": {"Vzz_1e21_V_per_m2": -9.31, "asymmetry": 0.82, "Vzz_axis": "at 89° to its shortest bond (to Co)", "isotope": "35Cl", "quadrupole_coupling_size_MHz": 18.4, "highest_NQR_line_MHz": 10.2}}}, "structure": {"cell": {"a": 12.886, "b": 13.092, "c": 5.854, "beta": 116.8}, "sites": [["Zn", "4e", 0, 0.1855, 0.25], ["Co", "8f", 0.1972, 0.4157, 0.3276], ["Cl", "8f", 0.1135, 0.0886, 0.5976], ["Cl", "8f", 0.1191, 0.2666, 0.1192], ["Cl", "8f", 0.1398, 0.4262, 0.6436]], "relaxed_in": "r²SCAN+U+rVV10 (U = 2.3 eV on Co)", "starting_structure": "a calculated one from the Alexandria database"}, "ground_state": {"method": "r²SCAN+U+rVV10", "program": "dft", "energy_above_hull_meV_per_atom": 62, "magnetic_order": "antiferromagnetic"}, "notes_on_the_results": {"notes": ["By Löwdin's projections, Cl1's p orbital along the axis of Vzz holds 1.97 electrons, and the two across it 1.83 each on average; Cl2's p orbital along the axis of Vzz holds 1.77 electrons, and the two across it 1.92 each on average; Cl3's p orbital along the axis of Vzz holds 1.96 electrons, and the two across it 1.82 each on average. These counts move charge from anions to cations, so they compare only between sites with like neighbours, and to about 0.03 electron. In our tests an imbalance of under 0.2 electron followed the gradient poorly.", "Where the asymmetry is near 1, Vzz's sign and axis say little.", "The remaining notes are on the crystal's structure and ground state.", "The crystal's relaxation moved far from the starting structure.", "The electrons with a U may settle in several states, and this is the lowest that a search found in this cell."]}, "run_times": {"this_property": ["r²SCAN+U+rVV10 single point with electric field gradients (18 atoms, 90 k-points, spin-polarised): 1.7 min on 16 vCPUs (Intel Xeon).", "r²SCAN+U+rVV10 single point (18 atoms, 90 k-points, spin-polarised): 41 s on 16 vCPUs (AMD EPYC).", "Together these used 38 vCPU-minutes."]}}